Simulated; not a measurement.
{"step": "SiHCl2* → SiCl2* + H*", "face": "HfSi(210)", "about": "Part of a network of reactions for the thermal atomic layer deposition of HfSi on itself. The slab was cut from the crystal at rev-vdW-DF2's lattice (a = 6.878, b = 3.778, c = 5.234 Å), and is 6.0 Å thick, with its lowest 42% of atoms held and Si outermost. In rev-vdW-DF2 it had the lowest surface energy of 39 endings of 9 low-index faces that aren't polar, each in its smallest cell, at chemical potentials midway between those of the film's equilibria with its two neighbouring solids. In rev-vdW-DF2's tests of this slab with Cl, CO and an adatom, a finer k-mesh than the energies' moved an energy of adsorption by up to 0.004 eV (0.2%), a wider cell (where the site was the same) by 0.009 eV (0.5%), and more held layers by 0.07 eV (4.1%), where the percentages are of those energies' mean size.", "method": "Plane-wave PAW DFT in our DFT code. rev-vdW-DF2 made the structures and vibrations, from starts that learned potentials proposed, and r²SCAN+rVV10, optB88-vdW and RPBE are single points on those structures. optB88-vdW is close kin to rev-vdW-DF2, so their agreement shows little, and RPBE has no dispersion, so it binds large fragments too weakly. A star marks what is adsorbed. Each fragment is alone in its cell on a clean face, where a film that grows is crowded and rough. Energies are electronic, with no zero-point energy unless they say so. The slab is Hf24Si24, with its lowest 20 atoms held, in a cell of 1.07 nm² by 22.5 Å, with a dipole correction. Its k-mesh is 2×2 shifted for structures and 3×3 for energies, which are extrapolated from a Gaussian smearing of 0.2 eV. Each energy had a search for lower electronic states. rev-vdW-DF2's also tested for a magnet, and the other methods have spin only where it found one. Wavenumbers are with the slab held still, so by the reduced mass the stretch of a bond to one of its atoms is too low, by up to about half where that atom is much the lighter. Reactants and products are each at their lowest found, and apart, from runs that aren't among those timed here. Atoms count as bonded within 1.22 times the sum of their covalent radii plus 0.1 Å, and hollows of different stacking aren't told apart.", "search": "The learned potential PET-MAD began 18 scans and 40 guesses with the bonds half made, and refined the lowest, which it also tried at 24 other places. Another learned potential climbed from 32 copies of the lowest tops. DFT tried 2 of the lowest paths, and a lower one may exist. Moves between sites and conformers are taken to be faster than the step. One calculator jumped between all these structures, which is the likely cause of any warning on its trajectory's energy.", "known_errors": ["Against 15 barriers of small molecules on Ru, Rh, Ir and NiAl, derived from measurements (three are those of functionals that match molecular beams, one of them RPBE), the mean absolute error was 0.41 eV (46% of the mean size) in rev-vdW-DF2, 0.50 (55%) in r²SCAN+rVV10, 0.35 (39%) in optB88-vdW and 0.16 (18%) in RPBE. On average rev-vdW-DF2 put the 7 from the gas 0.56 eV (77%) too low, the 5 splittings on the surface 0.29 eV (31%) too low and the 3 recombinations 0.28 eV (22%) too high. In rev-vdW-DF2, 29 differences between them of over 0.2 eV (0.87 on average) were 58% off, and 86% had the right sign. So rev-vdW-DF2 missed our pass mark (0.2 eV and 25%, with differences under 50% off and 85% right in sign). RPBE met it. Trends between faces are barely tested. No measured case had a halogen, a precursor or a large ligand, or was on Mo or a silicide.", "A random 162 steps were searched again on PET-MAD alone, about three times as hard and from another seed. In rev-vdW-DF2 its top was over 0.1 eV lower (about 14% of a typical barrier) in 24, and that much higher in 11. Only 10 of the lower ones were converged saddles that lead to the products, and those were at most 0.5 eV lower.", "As a test of the program alone, VASP made r²SCAN+rVV10 single points on the same structures for 1099 steps of smaller fragments without spin. Its barriers differed from our DFT code's by a mean 0.004 eV (0.6% of their mean size), and by at most 0.03."], "outcome": "The top is a saddle that was converged on DFT's forces, with a negative curvature along its mode. DFT relaxations from its two sides gave the structures before and after it. Those could stop at 0.05 eV/Å, so either may be a shelf and no true minimum.", "top_above_the_reactants_eV": {"rev-vdW-DF2": 0.62, "r²SCAN+rVV10": 0.58, "optB88-vdW": 0.71, "RPBE": 0.5, "range": "0.21 eV, 35% of their mean size (0.13 eV without RPBE)"}, "reaction_energy_eV": {"rev-vdW-DF2": 0.18, "r²SCAN+rVV10": 0.26, "optB88-vdW": 0.26, "RPBE": 0.31, "range": "0.13 eV, 51% of their mean size (0.08 eV without RPBE)", "signs": "agree"}, "rates": {"about": "By transition-state theory, at kT/h over the highest in free energy of the top and the two sides, with no tunnelling, diffusion or count of equivalent paths. Where two fragments meet, a constant is per site, and is to be multiplied by both coverages. The adsorbate's atoms vibrate harmonically on a rigid slab, with imaginary modes and those under 50 cm⁻¹ raised to that, which understates the entropy of what is loosely bound.", "°C": [200, 300, 400], "forward": {"rev-vdW-DF2_zero_point_change_to_the_top_eV": -0.08, "rev-vdW-DF2_prefactor_over_the_top_at_300_°C_per_s": "1.0e+13", "log10_rate_constant_per_s": {"rev-vdW-DF2": [7.2, 8.3, 9.0], "r²SCAN+rVV10": [7.6, 8.6, 9.3], "optB88-vdW": [6.2, 7.4, 8.3], "RPBE": [8.5, 9.3, 9.9], "range": [2.3, 1.9, 1.6], "range_without_RPBE": [1.4, 1.2, 1.0]}}, "backward": {"rev-vdW-DF2_zero_point_change_to_the_top_eV": -0.03, "rev-vdW-DF2_prefactor_over_the_top_at_300_°C_per_s": "7.7e+12", "log10_rate_constant_per_s": {"rev-vdW-DF2": [8.6, 9.4, 9.9], "r²SCAN+rVV10": [9.8, 10.3, 10.7], "optB88-vdW": [8.4, 9.2, 9.8], "RPBE": [11.1, 11.5, 11.7], "range": [2.7, 2.3, 1.9], "range_without_RPBE": [1.4, 1.1, 0.9]}}}, "in_rev-vdW-DF2": {"apart": {"SiHCl2*": "Cl to 1 Hf (×2); Si to 1 Hf", "SiCl2*": "Cl to 1 Hf (×2); Si to 3 Hf and 1 Si", "H*": "H to 2 Hf"}, "along_the_path": {"before": {"eV_against_the_top_on_the_structures_mesh": -0.17, "parting_Si2–H3_Å": 1.59, "bonded": "Si to 2 Hf and 1 Si; H to 1 Hf; Cl to 1 Hf"}, "top": {"eV_against_the_top_on_the_structures_mesh": 0.0, "parting_Si2–H3_Å": 2.0, "bonded": "Si to 2 Hf and 1 Si; H to 1 Hf; Cl to 1 Hf"}, "after": {"eV_against_the_top_on_the_structures_mesh": -0.27, "parting_Si2–H3_Å": 2.82, "bonded": "Si to 2 Hf and 1 Si; H to 2 Hf; Cl to 1 Hf"}}, "at_the_top": {"bonds_to_the_slab_Å": {"Si2–Si(s)": [2.42], "Si2–Hf(s)": [2.56, 3.15], "H3–Hf(s)": [1.97], "Cl4–Hf(s)": [2.66]}, "own_bonds_Å": {"Cl1–Si2": 2.08, "Si2–Cl4": 2.22}, "bader_charge_e": -0.77, "bader_charges_e": {"Cl1": -0.73, "Si2": 1.06, "H3": -0.38, "Cl4": -0.72}, "work_function_eV": {"clean": 4.4, "with_it": 4.61}, "d_band_centre_of_the_bonded_atoms_when_clean_eV": 1.42, "largest_move_of_a_slab_atom_Å": 0.17, "wavenumbers_cm-1": "729i 59 61 88 120 178 218 241 357 523 532 1355", "structure_Å": "Cl1 0.00 0.00 3.26; Si2 -1.03 -0.24 1.47; H3 -0.89 -2.15 0.87; Cl4 -3.11 -0.34 2.23; Hf(s) -0.52 -1.24 -0.84; Hf(s) -3.57 0.21 -0.33; Si(s) -1.25 1.68 0.01"}}, "run_times": ["a search for a fragment's poses with the learned potential PET-MAD (52 atoms): 383 s on 16 vCPUs (Intel Xeon).", "a search for a step's saddles with the learned potential PET-MAD (52 atoms): 661 s on 16 vCPUs (Intel Xeon).", "rev-vdW-DF2 search for a saddle and its ends in our DFT code, with the learned potential PET-MAD choosing the steps (52 atoms): 621 s on 16 vCPUs (Intel Xeon).", "rev-vdW-DF2 relaxation of a slab in our DFT code (48 atoms): 69 s on 16 vCPUs (Intel Xeon).", "rev-vdW-DF2 single point on a slab in our DFT code, with a search for lower electronic states, 3 runs (48 to 52 atoms): 25 to 341 s each on 16 vCPUs (Intel Xeon).", "r²SCAN+rVV10 single point on a slab in our DFT code, with a search for lower electronic states, 2 runs (48 to 52 atoms): 90 to 98 s each on 16 vCPUs (AMD EPYC).", "optB88-vdW single point on a slab in our DFT code, with a search for lower electronic states, 2 runs (48 to 52 atoms): 32 to 50 s each on 16 vCPUs (AMD EPYC).", "RPBE single point on a slab in our DFT code, with a search for lower electronic states, 2 runs (48 to 52 atoms): 24 to 28 s each on 16 vCPUs (AMD EPYC).", "searches for saddles and their ends with a learned potential, and not DFT (52 atoms): 16 s on one shared H100.", "rev-vdW-DF2 force constants of an adsorbate by finite differences in our DFT code (52 atoms): 312 s on 16 vCPUs (Intel Xeon)."]}